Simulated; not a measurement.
{"formula": "FeNi2Pd9", "space_group": "P4/mmm", "property": "magnetic moments under pressure", "method": {"name": "r²SCAN, from cells of slightly less and more volume with the shape and atoms relaxed, at 0 K", "program": "dft", "known_error": "In our tests of r²SCAN on three strongly magnetic metals, the net moment's fall with pressure was within 12% of the measured one in two of them, but three times too small in YFe₂, and in 29 crystals whose d ln m/d ln V was 1 or more, another meta-GGA found no magnetic order in half, and typically differed by a factor of two in the rest."}, "notes": ["The remaining notes are on the crystal's structure and ground state.", "r²SCAN puts the magnetic metals Cr, Fe and Co too low in energy beside many of their compounds, so one that has been made can seem unstable, most of all where that element is among its competing phases.", "r²SCAN can give a metal moments that are too large, or that the real one lacks, and can choose the wrong order."], "caution": "Some of these results are doubtful; see the notes after them.", "values": {"log_moment_slope_with_log_volume": 0.18, "hydrostatic_bulk_modulus_GPa": 186}, "structure": {"cell": {"a": 3.839, "c": 11.502}, "sites": [["Fe", "1a", 0, 0, 0], ["Ni", "2g", 0, 0, 0.3367], ["Pd", "1c", 0.5, 0.5, 0], ["Pd", "2e", 0, 0.5, 0.5], ["Pd", "2h", 0.5, 0.5, 0.3334], ["Pd", "4i", 0, 0.5, 0.1667]], "relaxed_in": "r²SCAN", "starting_structure": "a calculated one from the Alexandria database"}, "ground_state": {"method": "r²SCAN", "program": "dft", "energy_above_hull_meV_per_atom": 47, "magnetic_order": "ferromagnetic"}, "notes_on_the_results": {"notes": ["With 2% less and more volume (steps of 0.02 in ln V), and the shape and atoms relaxed, in the same magnetic order, the pressure changes by +3.93 and −3.53 GPa, which is a bulk modulus of 186 GPa. Each 1% of volume changes a by 0.33% and c by 0.33%.", "The integral of the spin density's size, which is 0.81 μB per atom, changes by −0.39% when squeezed and by +0.33% when stretched, so d ln m/d ln V is 0.18. The net moment changes by −0.013 and +0.009 μB per formula unit.", "Its elastic constants didn't settle whether the structure is mechanically stable, and these results are for it with its symmetry kept."]}, "run_times": {"this_property": ["r²SCAN relaxation in a fixed cell, 7 runs (12 atoms, 486 k-points, spin-polarised): from 71 s (1 step) to 4.2 min (3 steps) on 16 vCPUs (Intel Xeon), summing to 14 min."]}}